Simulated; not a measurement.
{"formula": "Sr4NiSb3O12", "space_group": "Im-3m", "property": "relaxed structure and formation energy", "method": {"name": "r²SCAN+U (U = 2.4 eV on Ni)", "program": "dft", "known_error": "On oxides and halides with a U in our tests, it missed measured formation enthalpies by 0.03 eV per atom and volumes by 1% on average. Its competing phases and elements may have used any of our builds. Put on one zero, their energies agreed within 0.13 meV per atom in nine of ten, but about one magnetic run in fifty ended in another state."}, "notes": ["A learned potential took the relaxation's first steps, and DFT finished it. No distortion of lower symmetry was looked for, except any that an order of spins or orbitals brings, so the crystal may be unstable against one.", "The values with spin–orbit coupling rest on a further run, with no atom moved and the spins started along c. All the others leave it out.", "The hull is built from a list of measured and predicted phases of these elements, in the same method. Most of those were relaxed by a learned potential and then loosely by DFT, which in a few left the potential's cell as it was.", "The energies of the metals with a U, and of O₂, F₂ and Cl₂, each have a shift that is fitted to measured formation enthalpies.", "The states at the Fermi level are averaged over about 0.1 eV.", "A label such as O1 counts that element's sites, in the structure's order.", "The formation energy is relative to fcc Sr (ferromagnetic in r²SCAN, unlike the real metal; the moments lower that metal by about 8 meV per Sr atom), Ni's fitted energy, rhombohedral Sb and O₂'s fitted energy.", "Our list of phases has no other structure of this formula, so none was compared.", "r²SCAN+U can choose the wrong magnetic order, or give one to a crystal that really has none."], "caution": "Some of these results are doubtful; see the notes after them.", "values": {"formation_energy_eV_per_atom": -2.301, "energy_above_hull_meV_per_atom": 82, "band_gap_eV": 0.0, "states_at_fermi_level_per_eV_per_atom": 0.11, "unenhanced_sommerfeld_coefficient_mJ_per_K2_per_mol_of_atoms": 0.25, "density_g_per_cm3": 6.07, "volume_Å3_per_atom": 13.23, "magnetic_order": "ferromagnetic", "kind_of_order_is_decided_in_this_method": true, "net_moment_μB_per_formula_unit": 1.79, "formation_energy_with_spin_orbit_eV_per_atom": -2.294, "band_gap_with_spin_orbit_eV": 0.0, "states_at_fermi_level_with_spin_orbit_per_eV_per_atom": 0.11, "dimensions_of_bonding": 3, "is_polar": false, "nearest_neighbours_Å": {"Sb–O": 1.96, "Ni–O": 2.08, "Sr–O": 2.86}, "neighbours": {"Sr": "12 O at 2.86 Å [SrO₁₂ cuboctahedron]", "Ni": "6 O at 2.08 Å [NiO₆ octahedron]", "Sb": "6 O (2 at 1.96 and 4 at 2.02 Å) [SbO₆ octahedron]", "O1": "2 Sb at 2.02 Å (180° apart) and 4 Sr at 2.86 Å", "O2": "1 Sb at 1.96 Å, 1 Ni at 2.08 Å (Sb–O–Ni 180°) and 4 Sr at 2.86 Å"}, "shortest_distances_of_other_pairs_Å": {"Sr–Ni": 3.5, "Sr–Sb": 3.5}, "lowest_mixture_of_other_formulas": [{"formula": "Sr2Sb2O7", "space_group": "Imma", "share_of_atoms": 0.688, "formation_energy_eV_per_atom": -2.429, "structure_is_from": "the Materials Project"}, {"formula": "Sr6Sb2O11", "space_group": "P1", "share_of_atoms": 0.237, "formation_energy_eV_per_atom": -2.74, "structure_is_by_analogy": true}, {"formula": "NiO", "space_group": "Fm-3m", "share_of_atoms": 0.05, "formation_energy_eV_per_atom": -1.234, "structure_is_from": "the Materials Project"}, {"formula": "Ni", "share_of_atoms": 0.025}], "energy_above_that_mixture_meV_per_atom": 82}, "structure": {"cell": {"a": 8.088}, "sites": [["Sr", "8c", 0.25, 0.25, 0.25], ["Ni", "2a", 0, 0, 0], ["Sb", "6b", 0, 0.5, 0.5], ["O", "12d", 0.25, 0, 0.5], ["O", "12e", 0.2577, 0, 0]], "relaxed_in": "r²SCAN+U (U = 2.4 eV on Ni)", "before_relaxation": {"source": "a calculated one from the Alexandria database", "space_group": "Im-3m", "cell": {"a": 8.179}, "sites": [["Sr", "8c", 0.25, 0.25, 0.25], ["Ni", "2a", 0, 0, 0], ["Sb", "6b", 0, 0.5, 0.5], ["O", "12d", 0.25, 0, 0.5], ["O", "12e", 0.2572, 0, 0]]}}, "notes_on_the_results": {"notes": ["Through its 12 O, Sr shares faces with 6 Sr, 2 Ni and 6 Sb, and corners with 12 Sr. Through its 6 O, Ni shares faces with 8 Sr, and corners with 6 Sb. Through its 6 O, Sb shares faces with 8 Sr, and corners with 2 Ni and 4 Sb (Sb–O–Sb 180°).", "The lowest calculated mixture of competing phases rests on the fitted energy of Ni, with which that metal's compounds are usually off by 0.1 eV for each of its atoms, and seldom by over 0.3. Alloys and other metal-rich compounds of Ni are left out in r²SCAN+U, and one of them might lower the mixture.", "Occupations of the d shells' natural orbitals, out of 1 for each spin, with U = 2.4 eV on Ni: Ni, majority 1.00 × 3, 0.99 × 2 and minority 1.00 × 3, 0.14 × 2.", "The electrons with a U may settle in several states, and this is the lowest that a search found in this cell.", "Its Fermi level lies about 1.8 eV above a gap of about 1.4 eV, with 1 electron between them for every 20 atoms.", "The crystal comes out as a metal with its U, which suits insulators: a U favours moments, and an order of charges or orbitals that would open a gap can be missed."]}, "run_times": {"relaxation_and_ground_state": ["The learned potential PET-OMat, first guess at the structure, which DFT may not use (20 atoms): 16 s on 4 vCPUs (Intel Xeon).", "r²SCAN+U single point, 13 runs (20 atoms): from 7 s (32 k-points, spin-polarised) to 16 s (4×4×4 k-mesh, spin-polarised, light settings) on 4 vCPUs (AMD EPYC), summing to 2.5 min.", "r²SCAN+U single point, 5 runs (spin-polarised): from 9 s (40 atoms, 54 k-points, light settings) to 67 s (40 atoms, 256 k-points) on 16 vCPUs (AMD EPYC), summing to 1.9 min.", "r²SCAN+U search for the lowest filling of the orbitals, 2 runs (20 atoms, spin-polarised, light settings): 7 s (2×2×2 k-mesh) and 21 s (3×3×3 k-mesh) on 4 vCPUs (AMD EPYC).", "r²SCAN+U relaxation, 3 runs (20 atoms, spin-polarised): from 15 s (6×6×6 k-mesh, 5 steps) to 42 s (192 k-points, 8 steps) on 16 vCPUs (AMD EPYC), summing to 86 s.", "r²SCAN+U single point with band energies (20 atoms, 7×7×7 k-mesh, bands at 84 k-points, spin-polarised): 25 s on 16 vCPUs (AMD EPYC).", "r²SCAN+U single point with density of states (20 atoms, 4×4×4 k-mesh, 8×8×8 k-mesh for the density of states, spin-polarised): 16 s on 16 vCPUs (AMD EPYC).", "r²SCAN+U+SOC single point with density of states (20 atoms, 4×4×4 k-mesh, 8×8×8 k-mesh for the density of states): 72 s on 16 vCPUs (AMD EPYC).", "Together these used 97 vCPU-minutes."]}}